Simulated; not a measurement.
{"formula": "RbNaPuF6", "space_group": "P-31c", "property": "relaxed structure and formation energy", "method": {"name": "r²SCAN+U (U = 1 eV on Pu)", "program": "dft", "known_error": "On 18 oxides and halides of Np and Pu in our tests, each left out of the fit of its elements' energies, it missed measured formation enthalpies by 0.04 eV per atom on average, but, partly against estimated enthalpies, it put some halides 0.05 to 0.27 too low."}, "notes": ["A learned potential took the relaxation's first steps, and DFT finished it. No distortion of lower symmetry was looked for, except any that an order of spins or orbitals brings, so the crystal may be unstable against one.", "The values with spin–orbit coupling rest on a further run, with no atom moved and the spins started along c. All the others leave it out.", "The hull is built from a list of measured and predicted phases of these elements, in the same method. Most of those were relaxed by a learned potential and then loosely by DFT, which in a few left the potential's cell as it was.", "The energies of the metals with a U, and of O₂, F₂ and Cl₂, each have a shift that is fitted to measured formation enthalpies.", "The density takes Pu's mass number as 244.", "The formation energy is relative to bcc Rb, bcc Na, Pu's fitted energy and F₂'s fitted energy.", "Our list of phases has no other structure of this formula, so none was compared.", "The moments on plutonium are the spins alone, without the orbital moment, which opposes the spin and is usually as large or larger. The real moments on plutonium, and their order, may be quite different, or they may vanish.", "Plutonium has no stable isotope, so this crystal is radioactive.", "The formation energy isn't corrected for spin–orbit coupling.", "In our tests on NpO₂ and PuO₂, the gap in r²SCAN+U was 0.9 to 1.4 eV too narrow (against the measured gaps in McCleskey et al., J. Appl. Phys. 113, 013515, 2013).", "With spin–orbit coupling a gap in r²SCAN+U is usually too narrow, so it needn't be nearer the real one than the gap without.", "r²SCAN+U can choose the wrong magnetic order, or give one to a crystal that really has none."], "caution": "Some of these results are doubtful; see the notes after them.", "values": {"formation_energy_eV_per_atom": -3.486, "energy_above_hull_meV_per_atom": 81, "band_gap_eV": 2.26, "gap_is_direct": true, "least_direct_gap_eV": 2.26, "density_g_per_cm3": 4.24, "volume_Å3_per_atom": 20.28, "magnetic_order": "ferromagnetic", "kind_of_order_is_decided_in_this_method": false, "net_moment_μB_per_formula_unit": 4.0, "band_gap_with_spin_orbit_eV": 2.06, "dimensions_of_bonding": 3, "is_polar": false, "nearest_neighbours_Å": {"Pu–F": 2.16, "Na–F": 2.31, "Rb–F": 2.83}, "neighbours": {"Rb": "6 F at 2.83 Å [RbF₆ octahedron, angles 87 to 93°]", "Na": "6 F at 2.31 Å [NaF₆ octahedron, angles 75 to 97°]", "Pu": "6 F at 2.16 Å [PuF₆ octahedron, angles 80 to 94°]", "F": "1 Pu at 2.16 Å, 1 Na at 2.31 Å and 1 Rb at 2.83 Å"}, "shortest_distances_of_other_pairs_Å": {"Na–Pu": 3.49}, "lowest_mixture_of_other_formulas": [{"formula": "Na2PuF6", "space_group": "P-3", "share_of_atoms": 0.5, "formation_energy_eV_per_atom": -3.555, "structure_is_by_analogy": true}, {"formula": "Rb2PuF6", "space_group": "P-62m", "share_of_atoms": 0.5, "formation_energy_eV_per_atom": -3.578, "structure_is_by_analogy": true}], "energy_above_that_mixture_meV_per_atom": 81}, "structure": {"cell": {"a": 6.042, "c": 11.547}, "sites": [["Rb", "2b", 0, 0, 0], ["Na", "2c", "1/3", "2/3", 0.25], ["Pu", "2d", "2/3", "1/3", 0.25], ["F", "12i", 0.0173, 0.3799, 0.6497]], "relaxed_in": "r²SCAN+U (U = 1 eV on Pu)", "before_relaxation": {"source": "a calculated one from the Alexandria database", "space_group": "P-31c", "cell": {"a": 6.104, "c": 11.682}, "sites": [["Rb", "2b", 0, 0, 0], ["Na", "2c", "1/3", "2/3", 0.25], ["Pu", "2d", "2/3", "1/3", 0.25], ["F", "12i", 0.0246, 0.3831, 0.6491]]}}, "notes_on_the_results": {"notes": ["The lowest orders that were compared lie within 1 meV per magnetic atom of each other, so in this method the crystal would order only below about 10 K, if at all, unless other pairs of spins couple more strongly.", "Through its 6 F, Na shares edges with 3 Pu. Through its 6 F, Pu shares edges with 3 Na. That count leaves out Rb.", "The magnetic order is undecided, since the lowest states are too close to rank with confidence.", "An order of the f orbitals strains the crystal by up to 1.8% and shifts atoms by up to 0.06 Å, which is averaged out in the structure that is given.", "Occupations of the f shells' natural orbitals, out of 1 for each spin, with U = 1 eV on Pu: Pu, majority 0.99 × 4, 0.14, 0.12, 0.07 and minority 0.11, 0.10, 0.09, 0.04 × 3, 0.00. These 5f orbitals are found without spin–orbit coupling, which would mix them, so the real states are combinations of them.", "The electrons with a U may settle in several states, and this is the lowest that a search found in this cell. The orbitals with a U have less symmetry than the starting structure, and the atoms were free to follow. An order of f orbitals can distort a crystal far more here than it really does.", "The band gap is direct, at Γ. Both edges of the gap belong to the majority spin. The conduction bands are as low at a point near k = (0.2, 0.2, 0.06), to within 0.01 eV. Here k is in the reciprocal axes of the conventional cell."]}, "run_times": {"relaxation_and_ground_state": ["The learned potential PET-OMat, first guess at the structure, which DFT may not use (18 atoms): 14 s on 4 vCPUs (AMD EPYC).", "r²SCAN+U single point, 12 runs (18 atoms, spin-polarised): from 27 s (32 k-points, light settings) to 3.2 min (30 k-points) on 4 vCPUs (Intel Xeon), summing to 14 min.", "r²SCAN+U single point, 8 runs (36 atoms, spin-polarised, light settings): from 28 s to 64 s (both of those: 16 k-points) on 16 vCPUs (Intel Xeon), summing to 6.2 min.", "r²SCAN+U search for the lowest filling of the orbitals, 3 runs (18 atoms, 12 k-points, spin-polarised, light settings): 33 s to 4.2 min each on 4 vCPUs (Intel Xeon), summing to 6.6 min.", "r²SCAN+U relaxation, 5 runs (18 atoms, spin-polarised): from 96 s (32 k-points, 7 steps) to 3.1 min (30 k-points, 9 steps) on 16 vCPUs (Intel Xeon), summing to 11 min.", "r²SCAN+U single point with band energies, 3 runs (18 atoms, spin-polarised): from 20 s (16 k-points, bands at 17 k-points) to 1.7 min (120 k-points, bands at 69 k-points) on 16 vCPUs (Intel Xeon), summing to 2.7 min.", "r²SCAN+U+SOC single point with band energies, 2 runs (18 atoms, 16 k-points): 2.0 min (bands at 17 k-points) and 13 min (with a search for the band edges over many further k-points) on 16 vCPUs (Intel Xeon).", "Together these used 11 vCPU-hours."]}}